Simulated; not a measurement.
{"formula": "V2MoPt", "space_group": "P4/mmm", "property": "electric field gradients and quadrupole couplings", "method": {"name": "r²SCAN", "program": "dft", "known_error": "These runs use the DFT code's usual PAW data, as the ground state did."}, "notes": ["The gradients are for atoms at rest. Vzz is the tensor's principal value of largest size. A coupling is the size of eQVzz/h, for the isotope's tabulated quadrupole moment Q (Stone, IAEA, INDC(NDS)-0833, 2021).", "Spin–orbit coupling is left out, which can move the gradients at and beside Pt. In our tests it moved some heavy elements' by next to nothing, and Bi's in Bi₂Se₃ by over half.", "We haven't compared a gradient at Pt with measurement, so the known error doesn't cover it.", "The gradients are those of the magnetic state, whose order, uneven filling of the orbitals or slight distortion can give a site a gradient or an asymmetry that the structure's symmetry forbids. Where it makes a site's atoms differ, the largest is given. An NQR line leaves out the hyperfine field of that order, which would split it.", "The remaining notes are on the crystal's structure and ground state.", "r²SCAN can give a metal moments that are too large, or that the real one lacks, and can choose the wrong order."], "caution": "Some of these results are doubtful; see the notes after them.", "structure": {"cell": {"a": 4.247, "c": 3.208}, "sites": [["V", "2e", 0, 0.5, 0.5], ["Mo", "1a", 0, 0, 0], ["Pt", "1c", 0.5, 0.5, 0]], "relaxed_in": "r²SCAN", "starting_structure": "a calculated one from the Alexandria database"}, "values": {"sites": {"V": {"Vzz_1e21_V_per_m2": 1.29, "asymmetry": 0.12, "isotope": "51V", "quadrupole_coupling_size_MHz": 1.62, "highest_NQR_line_MHz": 0.346}, "Mo": {"Vzz_1e21_V_per_m2": -4.55, "asymmetry": 0.0, "isotope": "95Mo", "quadrupole_coupling_size_MHz": 2.42, "highest_NQR_line_MHz": 0.725}, "Pt": {"Vzz_1e21_V_per_m2": 18.7, "asymmetry": 0.0, "Vzz_axis": "along c"}}}, "ground_state": {"method": "r²SCAN", "program": "dft", "energy_above_hull_meV_per_atom": 88, "magnetic_order": "ferrimagnetic"}, "notes_on_the_results": {"notes": ["By Löwdin's projections in the DFT code, Pt's d orbitals hold 8.85 electrons, and dxy + dx²−y² − (dxz + dyz)/2 − dz² is −0.07, with z along the axis of Vzz. These counts move charge from anions to cations, so they compare only between sites with like neighbours, and to about 0.03 electron. A positive imbalance makes Vzz more positive, but uneven p orbitals, which aren't counted, often outweigh it.", "The gradient at Pt is what is left of large parts that cancel.", "At V and Mo, a coarser mesh of k-points may change the gradient by up to a quarter, or by 0.04 × 10²¹ V/m² where it is small."]}, "run_times": {"this_property": ["r²SCAN single point with electric field gradients (4 atoms, 16,900 k-points, spin-polarised): 91 s on 16 vCPUs (Intel Xeon).", "r²SCAN single point with electric field gradients on a coarser k-mesh as a check (4 atoms, 6,664 k-points, spin-polarised): 2.0 min on 4 vCPUs (Intel Xeon).", "r²SCAN single point (4 atoms, 3,388 k-points, spin-polarised): 50 s on 4 vCPUs (AMD EPYC).", "Together these used 36 vCPU-minutes."]}}